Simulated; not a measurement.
{"formula": "Cs2BaZnBi2", "space_group": "Pmc2_1", "property": "relaxed structure and formation energy", "method": {"name": "r²SCAN+rVV10", "program": "dft"}, "notes": ["A learned potential took the relaxation's first steps, and DFT finished it. No distortion of lower symmetry was looked for, except any that an order of spins or orbitals brings, so the crystal may be unstable against one.", "The values with spin–orbit coupling rest on a further run, with no atom moved. All the others leave it out.", "The hull is built from a list of measured and predicted phases of these elements, in the same method. Most of those were relaxed by a learned potential and then loosely by DFT, which in a few left the potential's cell as it was.", "Without spin–orbit coupling, which lowers free atoms of Tl, Pb, Bi and Po, the cohesive energy is too high.", "A label such as Cs1 counts that element's sites, in the structure's order.", "The formation energy is relative to bcc Cs, bcc Ba, hcp Zn and rhombohedral Bi.", "Our list of phases has no other structure of this formula, so none was compared."], "caution": "Some of these results are doubtful; see the notes after them.", "values": {"formation_energy_eV_per_atom": -0.647, "energy_above_hull_meV_per_atom": 49, "cohesive_energy_eV_per_atom": 2.41, "band_gap_eV": 0.0, "states_at_fermi_level_per_eV_per_atom": 0.02, "unenhanced_sommerfeld_coefficient_mJ_per_K2_per_mol_of_atoms": 0.05, "density_g_per_cm3": 5.93, "volume_Å3_per_atom": 41.39, "magnetic_order": "none", "formation_energy_with_spin_orbit_eV_per_atom": -0.638, "band_gap_with_spin_orbit_eV": 0.0, "states_at_fermi_level_with_spin_orbit_per_eV_per_atom": 0.04, "dimensions_of_bonding": 3, "is_polar": true, "nearest_neighbours_Å": {"Zn–Bi": 2.73, "Ba–Bi": 3.58, "Cs–Bi": 3.69}, "neighbours": {"Cs1": "4 Bi (2 at 3.69, 1 at 3.76 and 1 at 3.95 Å), 1 Ba at 3.94 Å and 4 Cs (2 at 3.96 and 2 at 4.05 Å)", "Cs2": "5 Bi (1 at 3.85, 2 at 3.93 and 2 at 4.38 Å), 4 Cs (2 at 3.96 and 2 at 4.05 Å) and 1 Zn at 3.98 Å", "Ba": "6 Bi at 3.58 to 4.12 Å, 4 Zn (2 at 3.85 and 2 at 3.86 Å) and 1 Cs at 3.94 Å", "Zn": "3 Bi (1 at 2.73 and 2 at 2.83 Å), 4 Ba (2 at 3.85 and 2 at 3.86 Å) and 1 Cs at 3.98 Å", "Bi1": "2 Zn at 2.83 Å (120° apart), 6 Cs at 3.76 to 4.38 Å and 2 Ba at 3.78 and 4.12 Å", "Bi2": "1 Zn at 2.73 Å, 4 Ba (2 at 3.58 and 2 at 3.62 Å) and 3 Cs (2 at 3.69 and 1 at 3.85 Å)"}, "lowest_mixture_of_other_formulas": [{"formula": "Cs4ZnBi2", "space_group": "C222_1", "share_of_atoms": 0.583, "formation_energy_eV_per_atom": -0.524, "structure_is_by_analogy": true}, {"formula": "Ba2ZnBi2", "space_group": "Ibam", "share_of_atoms": 0.417, "formation_energy_eV_per_atom": -0.938, "structure_is_from": "the Materials Project"}], "energy_above_that_mixture_meV_per_atom": 49}, "structure": {"cell": {"a": 4.899, "b": 10.44, "c": 9.711}, "sites": [["Cs", "2a", 0, 0.1605, 0], ["Cs", "2b", 0.5, 0.0877, 0.3227], ["Ba", "2a", 0, 0.4825, 0.369], ["Zn", "2b", 0.5, 0.3374, 0.633], ["Bi", "2a", 0, 0.202, 0.615], ["Bi", "2b", 0.5, 0.4019, 0.1144]], "relaxed_in": "r²SCAN+rVV10", "before_relaxation": {"source": "a calculated one from the Alexandria database", "space_group": "Pmc2_1", "cell": {"a": 4.988, "b": 10.815, "c": 9.908}, "sites": [["Cs", "2a", 0, 0.163, 0], ["Cs", "2b", 0.5, 0.1028, 0.3361], ["Ba", "2a", 0, 0.4807, 0.3694], ["Zn", "2b", 0.5, 0.3411, 0.6374], ["Bi", "2a", 0, 0.207, 0.6196], ["Bi", "2b", 0.5, 0.4024, 0.1143]]}}, "notes_on_the_results": {"notes": ["The states at the Fermi level are averaged over about 0.1 eV. Its bands overlap so little that this average may be what gives it most of them, so they and the Sommerfeld coefficient are only rough.", "No moments survive from a start with parallel spins.", "It has no gap, as the valence and conduction bands overlap, by at least 0.11 eV.", "With spin–orbit coupling it has no gap, as the valence and conduction bands overlap by at least 0.03 eV. Without it there is none, as they overlap by at least 0.11 eV. The two overlaps come from different k-points, so a change in them needn't all be the coupling's.", "Its bands, in r²SCAN+rVV10, touch or overlap only slightly, and that functional can close a real gap."], "on_the_method": {"known_error": "On compounds with a large volume per atom in our tests, it missed measured formation enthalpies by 0.06 eV per atom and volumes by 1.7% on average. Its competing phases and elements may have used any of our builds. Put on one zero, their energies agreed within 0.13 meV per atom in nine of ten, but about one magnetic run in fifty ended in another state."}}, "run_times": {"relaxation_and_ground_state": ["The learned potential PET-MAD, first guess at the structure, which DFT may not use (12 atoms): 14 s on 4 vCPUs (Intel Xeon).", "r²SCAN+rVV10 single point, 2 runs (12 atoms): 12 s (72 k-points, light settings) and 36 s (24 k-points, spin-polarised) on 4 vCPUs.", "r²SCAN+rVV10 single point (12 atoms, 72 k-points, spin-polarised, light settings): 20 s on 16 vCPUs (Intel Xeon).", "r²SCAN+rVV10 relaxation, 2 runs (12 atoms): 25 s (72 k-points, 6 steps) and 33 s (200 k-points, 2 steps) on 16 vCPUs (Intel Xeon).", "r²SCAN+rVV10 single point with band energies, 3 runs (12 atoms, 90 k-points): from 13 s (bands at 7 k-points) to 35 s (bands at 102 k-points) on 16 vCPUs (Intel Xeon), summing to 63 s.", "r²SCAN+rVV10 single point with density of states (12 atoms, 54 k-points, 432-point k-mesh for the density of states): 22 s on 16 vCPUs (Intel Xeon).", "r²SCAN+rVV10+SOC single point with density of states (12 atoms, 54 k-points, 432-point k-mesh for the density of states): 2.6 min on 16 vCPUs (Intel Xeon).", "r²SCAN+rVV10+SOC single point with band energies (12 atoms, 54 k-points, bands at 12 k-points): 40 s on 16 vCPUs (Intel Xeon).", "Together these used 1.7 vCPU-hours."]}}